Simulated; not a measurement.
{"material": "amorphous Ta₄₅Te₅₅ oxide", "nominal_atomic_percent": {"O": 68.99, "Ta": 13.95, "Te": 17.05}, "how_its_cells_were_made": "The learned potential PET-MAD-S 1.6 cooled 6 melts of about 100 atoms (starting temperature 3700 to 4400 K) at 82 to 97 K/ps, with its pressure corrected to DFT's, to 45% of their starting temperature, and then to 300 K in a few ps. VASP, in r²SCAN+rVV10 without spin, then relaxed each glass's atoms and volume at 0 K. Springs kept the hot anions from pairing. So fast a quench leaves more disorder than a real glass has, and the composition may really crystallise or unmix.", "cell": "Number 1 of 6. One cell's values scatter about the glass's.", "atoms_in_the_cell": {"O": 69, "Ta": 14, "Te": 17}, "structure": {"method": "A learned potential's quench, last relaxed in r²SCAN+rVV10 by our DFT code.", "cubic_cell_side_angstrom": 11.488, "positions_angstrom": {"O": [[3.19, 7.62, 1.81], [5.65, 1.14, 4.6], [7.53, 5.85, 8.68], [7.63, 6.06, 4.73], [6.46, 3.47, 6.87], [0.18, 0.36, 6.49], [0.69, 2.25, 2.22], [0.95, 7.31, 5.25], [3.06, 5.85, 5.85], [2.77, 11.05, 7.78], [9.52, 7.09, 3.37], [8.99, 4.44, 6.92], [7.25, 2.07, 1.78], [5.33, 10.56, 10.18], [3.22, 2.17, 9.97], [6.25, 8.15, 9.39], [6.83, 11.26, 2.9], [7.27, 0.88, 7.51], [10.95, 2.59, 4.7], [9.51, 6.67, 0.45], [9.37, 10.59, 8.34], [9.36, 9.48, 0.54], [4.42, 9.67, 2.71], [7.72, 8.06, 6.9], [6.24, 9.8, 5.25], [4.16, 3.58, 5.56], [8.22, 3.08, 9.12], [4.12, 4.06, 8.3], [4.93, 3.34, 1.01], [5.7, 5.8, 1.98], [1.3, 8.89, 3.25], [8.89, 10.86, 5.79], [4.7, 7.31, 4.13], [8.54, 4.78, 2.21], [1.25, 4.54, 9.07], [11.36, 8.01, 10.5], [9.85, 1.66, 7.13], [0.71, 9.92, 0.98], [5.22, 5.79, 10.27], [2.33, 11.34, 2.31], [2.66, 1.95, 6.83], [9.75, 6.66, 6.3], [3.22, 9.73, 0.08], [6.9, 8.25, 2.61], [0.45, 5.53, 0.02], [7.45, 11.04, 0.35], [3.64, 11.0, 5.15], [1.01, 1.58, 8.92], [9.01, 0.8, 3.43], [8.36, 2.14, 5.28], [11.03, 4.96, 2.68], [1.15, 6.88, 7.78], [1.46, 9.74, 5.85], [9.13, 9.58, 3.12], [2.52, 7.18, 10.17], [5.38, 8.15, 0.33], [6.31, 1.55, 10.36], [11.23, 11.16, 4.07], [7.39, 4.07, 11.47], [10.0, 1.34, 9.89], [3.07, 4.49, 10.93], [10.49, 5.94, 8.88], [1.91, 1.39, 4.44], [10.19, 0.36, 1.29], [6.62, 3.55, 3.64], [1.2, 0.9, 11.4], [0.49, 10.61, 9.16], [10.0, 3.54, 11.38], [5.73, 6.11, 6.51]], "Ta": [[0.64, 0.37, 1.52], [2.14, 0.27, 6.08], [8.06, 2.67, 7.26], [8.66, 10.92, 1.87], [10.09, 0.84, 5.17], [10.74, 0.48, 8.48], [6.48, 3.98, 1.7], [10.34, 5.07, 0.91], [5.24, 10.76, 4.14], [0.94, 6.48, 9.81], [2.55, 9.48, 1.84], [5.03, 7.53, 2.28], [7.21, 1.72, 3.71], [7.68, 6.3, 6.82]], "Te": [[4.46, 8.8, 10.29], [1.62, 3.23, 10.38], [0.13, 9.15, 4.67], [10.77, 5.34, 7.17], [1.13, 2.97, 3.89], [7.76, 10.53, 7.32], [4.49, 2.6, 7.12], [5.74, 0.32, 0.1], [2.36, 7.54, 6.46], [4.78, 5.45, 5.03], [2.13, 0.07, 9.54], [8.47, 2.41, 10.87], [6.93, 6.65, 10.29], [4.72, 3.85, 10.25], [8.07, 8.26, 4.07], [10.76, 8.29, 0.77], [9.31, 5.24, 3.89]]}}, "density": {"method": "The volume that VASP's r²SCAN+rVV10 gave after the learned potential's quench.", "known_error": "It was 4% from the measured density (root mean square) in 45 oxide glasses and dense films.", "g_per_cm3": 6.36}, "thermal_conductivity": {"method": "Calculated by the harmonic theory of Allen and Feldman, in r²SCAN+rVV10 without spin, by our plane-wave PAW DFT code. That relaxed the cell's atoms again at its volume, to 0.003 eV/Å, and found its force constants by perturbation theory, at 500 eV and Γ. They were interpolated to 4×4×4 wavevectors, with the long-ranged forces of the Born charges. A mode's diffusivity sums its couplings to the others by the heat flux, and we gave that sum's delta function a Gaussian's standard deviation of 1 meV, which is four spacings of the lower half of the modes. The modes have Bose–Einstein statistics, and the structure is frozen at every temperature. Anharmonicity, the long free paths of sound waves, any electrons' heat and a film's interfaces are left out.", "known_error": "It usually reads low, and it failed its check on films. For about 55 bulk oxide glasses at room temperature, it gave a median 0.8 of the measured value, and 0.65 to 1.1 for eight in ten. About a quarter of those were measured as diffusivities, which we multiplied by our own heat capacities. For 19 oxide and nitride films the median was 0.8 too, but that range was 0.5 to 1.6, and it predicted the changes between one laboratory's films no better than assuming none. In–Zn and In–Ga–Zn oxides read 0.45 to 0.75, and no oxide of Hf or Zr could be checked. Other temperatures are nearly unchecked, and the cold values can be much lower still, as Si₃N₄'s was at 100 K.", "at_300_k_w_per_m_k": 0.549, "along_x_y_and_z_at_300_k_w_per_m_k": [0.585, 0.523, 0.539], "by_temperature_w_per_m_k": {"100 K": 0.301, "150 K": 0.395, "200 K": 0.463, "250 K": 0.513, "300 K": 0.549, "400 K": 0.596, "500 K": 0.623, "600 K": 0.64}}, "dielectric_response": {"method": "Perturbation theory in r²SCAN+rVV10 by our DFT code, on a shifted 2×2×2 mesh, with the ions' part from the harmonic modes at Γ. One soft mode can dominate that part in a cell.", "known_error": "These weren't themselves checked against measurements. In 356 oxide cells both constants were a median 2% above those of a method in VASP, whose static constant erred by about 25% against measured oxides. That one was 1.6 to 1.8 times too high for five of nine films with much La or Zr, and only 0.4 to 0.6 of the four highest measured constants, those of Nb₂O₅, SrTa₂O₆, LaLuO₃ and a bismuth borate.", "electronic_dielectric_constant": 4.33, "static_dielectric_constant": 21.5, "mean_born_charges_e": {"O": -2.33, "Ta": 6.07, "Te": 4.44}}, "run_times": ["r²SCAN+rVV10 relaxation, perturbation theory with a field and Allen–Feldman sums in our DFT code (100 atoms): 671 s on 16 vCPUs (AMD EPYC)."]}